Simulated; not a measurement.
{"formula": "Cs2Mn3Se4", "space_group": "Ibam", "property": "magnetocrystalline anisotropy and orbital moments", "method": {"name": "r²SCAN with spin–orbit coupling, in the projected form, by second variation, without the spins' canting", "program": "dft", "known_error": "On insulators with first-row d³ or high-spin d⁵ ions in our tests, it missed the measured anisotropy by up to 0.35 meV per magnetic atom. On eight of those in the DFT code, second variation missed by up to 0.13 meV, which was half of that crystal's measured value, and gave the wrong sign for one with a tiny anisotropy. r²SCAN has no unique form for spins that can tilt. On 60 random magnets with small cells, in the DFT code but with older PAW data and coarser k-meshes, the spin–orbit part in its multicollinear form, which we trust less, differed from the projected form's by a median of 21%, and had the other sign for 6."}, "notes": ["The anisotropy is for 0 K, and includes the dipolar energy. We haven't tested the orbital moments against measurements.", "The remaining notes are on the crystal's structure and ground state.", "Without a U, the gap in r²SCAN+rVV10 of a compound with moments on an open d shell can be several times too narrow.", "r²SCAN+rVV10 can choose the wrong magnetic order, or give one to a crystal that really has none."], "caution": "Some of these results are doubtful; see the notes after them.", "structure": {"cell": {"a": 6.028, "b": 11.869, "c": 14.532}, "sites": [["Cs", "8j", 0.2339, 0.3793, 0], ["Mn", "4a", 0, 0, 0.25], ["Mn", "8g", 0, 0.2599, 0.25], ["Se", "16k", 0.2301, 0.1312, 0.1508]], "relaxed_in": "r²SCAN+rVV10", "starting_structure": "a calculated one from the Materials Project"}, "values": {"anisotropy_constant_MJ_per_m3": 0.21, "anisotropy_energy_meV_per_magnetic_atom": 0.12, "easy_axis": "c", "hard_axis": "b", "direction_is_clear_of_the_known_error": false, "orbital_moments_μB": {"spins along c": {"Mn1": 0.016, "Mn2": 0.017}, "spins along a": {"Mn1": 0.014, "Mn2": 0.015}}}, "ground_state": {"method": "r²SCAN+rVV10", "program": "dft", "energy_above_hull_meV_per_atom": 0, "magnetic_order": "antiferromagnetic"}, "notes_on_the_results": {"notes": ["In the calculated order, spins are opposed in all of the Mn2–Mn2 pairs at 3.02 Å and in all of the Mn1–Mn2 pairs at 3.09 Å. An element's sites are numbered as they come in the structure. The real crystal's pattern can be another.", "Spin–orbit coupling is added to the collinear state by second variation. In r²SCAN the spin moments within atomic spheres are Mn1 ±4.23, Mn2 ±4.12 μB. Without spin–orbit coupling, and on a rough k-mesh, the gap is about 2.3 eV.", "The easiest direction comes out as c. Spins along a cost 0.115 meV per magnetic atom more, and along b, the hardest, 0.122. The barrier between the first two is K = 0.213 MJ/m³. In our tests on insulators semilocal functionals have missed by as much as this K, so which direction is easiest is in some doubt.", "In meV per magnetic atom, the energy along a less that along c is made of +0.078 from spin–orbit coupling in second variation and +0.037 from the dipolar fields between the atoms (without a sample's shape). Half the change in each element's spin–orbit energy is Cs +0.002, Mn +0.042, Se +0.034. That splits what two elements cause together equally between them, and would add up to the first part if second order were exact.", "Orbital moments are means over a site's atoms, projected on orthogonalised (Löwdin) atomic orbitals, in second variation, and positive where parallel to the atom's spin.", "The dipolar part is summed over the spin density of the run without spin–orbit coupling. It leaves out each atom's field on itself, taking an atom to be all the points that lie nearest to it. With touching spheres as the atoms, it would be +0.039 meV per magnetic atom, in place of +0.037.", "In its projected form, r²SCAN sees the spin density only along the direction that is being tested, so a tilt of the spins away from that direction has no exchange field. Symmetry lets the spins cant when they lie along some of these directions. The projected form leaves out the energy of that canting, which can exceed the whole anisotropy, and reverse its sign. Second variation in the multicollinear form, which includes canting but can also give an ion a false anisotropy, above all one of spin ½, would make the whole energy along a less that along c +0.116 meV per magnetic atom, in place of +0.115.", "The finest k-mesh has 192 points, with a smearing of 0.05 eV. The directions are compared by their free energies at that smearing. The PAW data and the cutoff, of 528 eV, are the defaults of the DFT code."]}, "run_times": {"this_property": ["r²SCAN single point (18 atoms, 24 k-points, spin-polarised): 26 s on 8 vCPUs (Intel Xeon).", "NumPy and SciPy, dipolar sum over the spin density: 15 s on 8 vCPUs (Intel Xeon).", "r²SCAN single point with force-theorem magnetic anisotropy, continued from the converged state, 3 runs (18 atoms, 24 k-points, spin-polarised): from 50 s to 4.2 min (192-point k-mesh for the non-self-consistent bands) on 8 vCPUs (Intel Xeon), summing to 8.6 min.", "Together these used 74 vCPU-minutes."]}}